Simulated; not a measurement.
{"series": "Ions by the loss of NMe2 from Ti(NMe2)2X2, in the gas", "what_changes": "the ligand X", "about": "These values are gathered from the members' own records, and the series may have further members that aren't given here. A pair of members is compared in the methods that have both. The methods disagree on it if two put it in opposite orders, each by more than any stated margin, and it's otherwise too close to tell if one is within that margin. Signs are counted likewise. A percentage is null where the mean size is within the margin. Agreement between methods doesn't show that they're right.", "quantities": [{"quantity": "the threshold at 0 K of dissociative attachment, with the electron on what is lost, in eV", "methods_and_checks": ["A threshold is the least energy that an electron has to bring for the parts at rest, with no barrier or resonance calculated, and a negative one means that the step gives out energy. Single points in PySCF, in a triple-zeta basis with diffuse functions (quadruple zeta for CCSD(T)), on ωB97X-D3(BJ) structures, with a shared spin–orbit shift and, unless the value is vertical, zero-point energy. A member may never have been made. Each ion has the lowest form that any start reached. Other isomers weren't searched for, and may lie lower. Thresholds of attachment aren't checked against measurements."], "members": [{"member": "e⁻ + TiF2(NMe2)2 → TiF2(NMe2) + NMe2⁻ (X = F)", "ωB97M-V": 2.54, "PBE0-D3(BJ)": 2.64, "r²SCAN-D4": 2.78, "B2GP-PLYP-D3(BJ)": 2.87}, {"member": "e⁻ + TiCl2(NMe2)2 → TiCl2(NMe2) + NMe2⁻ (X = Cl)", "ωB97M-V": 2.5, "PBE0-D3(BJ)": 2.64, "r²SCAN-D4": 2.79, "B2GP-PLYP-D3(BJ)": 2.96}, {"member": "e⁻ + Ti(NH2)2(NMe2)2 → Ti(NH2)2(NMe2) + NMe2⁻ (X = NH2, amido)", "ωB97M-V": 2.63, "PBE0-D3(BJ)": 2.7, "r²SCAN-D4": 2.8, "B2GP-PLYP-D3(BJ)": 2.98}, {"member": "e⁻ + Ti(NMe2)2(OH)2 → Ti(NMe2)(OH)2 + NMe2⁻ (X = OH, hydroxo)", "ωB97M-V": 2.45, "PBE0-D3(BJ)": 2.56, "r²SCAN-D4": 2.69, "B2GP-PLYP-D3(BJ)": 2.78}], "agreement": {"margin": 0.05, "all methods": {"on_each_member's_sign": {"agree": 4, "disagree": 0}, "on_each_pair's_order": {"agree": 2, "disagree": 0, "too_close_to_tell": 4}}, "PBE0-D3(BJ) against ωB97M-V": {"on_each_member's_sign": {"agree": 4, "disagree": 0}, "on_each_pair's_order": {"agree": 4, "disagree": 0, "too_close_to_tell": 2}, "mean_difference": 0.105, "mean_absolute_difference_as_percent_of_the_mean_size": 4.2, "mean_absolute_difference_in_changes_between_members_as_percent_of_their_mean_size": 37.9}, "r²SCAN-D4 against ωB97M-V": {"on_each_member's_sign": {"agree": 4, "disagree": 0}, "on_each_pair's_order": {"agree": 2, "disagree": 0, "too_close_to_tell": 4}, "mean_difference": 0.235, "mean_absolute_difference_as_percent_of_the_mean_size": 9.3, "mean_absolute_difference_in_changes_between_members_as_percent_of_their_mean_size": 62.1}, "B2GP-PLYP-D3(BJ) against ωB97M-V": {"on_each_member's_sign": {"agree": 4, "disagree": 0}, "on_each_pair's_order": {"agree": 3, "disagree": 0, "too_close_to_tell": 3}, "mean_difference": 0.367, "mean_absolute_difference_as_percent_of_the_mean_size": 14.5, "mean_absolute_difference_in_changes_between_members_as_percent_of_their_mean_size": 70.7}}}, {"quantity": "the threshold at 0 K of dissociative ionisation, in eV", "methods_and_checks": ["A threshold is the least energy that an electron has to bring for the parts at rest, with no barrier or resonance calculated, and a negative one means that the step gives out energy. Single points in PySCF, in a triple-zeta basis with diffuse functions (quadruple zeta for CCSD(T)), on ωB97X-D3(BJ) structures, with a shared spin–orbit shift and, unless the value is vertical, zero-point energy. A member may never have been made. Each ion has the lowest form that any start reached. Other isomers weren't searched for, and may lie lower. The check that follows covers only the members that are marked as within it. On 16 measured thresholds of dissociative ionisation (of halomethanes, three hydrides and three carbonyls), ωB97M-V is off by a mean of 0.25 eV (2.1%), which passes the limit of 3% that was set beforehand, as do its trends."], "members": [{"member": "e⁻ + TiF2(NMe2)2 → TiF2(NMe2)⁺ + NMe2 + 2 e⁻ (X = F)", "ωB97M-V": 10.6, "PBE0-D3(BJ)": 10.52, "r²SCAN-D4": 10.45, "B2GP-PLYP-D3(BJ)": 10.66}, {"member": "e⁻ + TiCl2(NMe2)2 → TiCl2(NMe2)⁺ + NMe2 + 2 e⁻ (X = Cl)", "ωB97M-V": 10.75, "PBE0-D3(BJ)": 10.65, "r²SCAN-D4": 10.56, "B2GP-PLYP-D3(BJ)": 10.77}, {"member": "e⁻ + Ti(NH2)2(NMe2)2 → Ti(NH2)2(NMe2)⁺ + NMe2 + 2 e⁻ (X = NH2, amido)", "ωB97M-V": 9.26, "PBE0-D3(BJ)": 9.14, "r²SCAN-D4": 9.08, "B2GP-PLYP-D3(BJ)": 9.31}, {"member": "e⁻ + Ti(NMe2)2(OH)2 → Ti(NMe2)(OH)2⁺ + NMe2 + 2 e⁻ (X = OH, hydroxo)", "ωB97M-V": 9.57, "PBE0-D3(BJ)": 9.49, "r²SCAN-D4": 9.44, "B2GP-PLYP-D3(BJ)": 9.59}], "agreement": {"margin": 0.05, "all methods": {"on_each_member's_sign": {"agree": 4, "disagree": 0}, "on_each_pair's_order": {"agree": 6, "disagree": 0}}, "PBE0-D3(BJ) against ωB97M-V": {"on_each_member's_sign": {"agree": 4, "disagree": 0}, "on_each_pair's_order": {"agree": 6, "disagree": 0}, "mean_difference": -0.095, "mean_absolute_difference_as_percent_of_the_mean_size": 0.9, "mean_absolute_difference_in_changes_between_members_as_percent_of_their_mean_size": 2.5}, "r²SCAN-D4 against ωB97M-V": {"on_each_member's_sign": {"agree": 4, "disagree": 0}, "on_each_pair's_order": {"agree": 6, "disagree": 0}, "mean_difference": -0.163, "mean_absolute_difference_as_percent_of_the_mean_size": 1.6, "mean_absolute_difference_in_changes_between_members_as_percent_of_their_mean_size": 3.8}, "B2GP-PLYP-D3(BJ) against ωB97M-V": {"on_each_member's_sign": {"agree": 4, "disagree": 0}, "on_each_pair's_order": {"agree": 6, "disagree": 0}, "mean_difference": 0.0375, "mean_absolute_difference_as_percent_of_the_mean_size": 0.4, "mean_absolute_difference_in_changes_between_members_as_percent_of_their_mean_size": 2.7}}}, {"quantity": "the threshold at 0 K of dissociative attachment, with the electron on what remains, in eV", "methods_and_checks": ["A threshold is the least energy that an electron has to bring for the parts at rest, with no barrier or resonance calculated, and a negative one means that the step gives out energy. Single points in PySCF, in a triple-zeta basis with diffuse functions (quadruple zeta for CCSD(T)), on ωB97X-D3(BJ) structures, with a shared spin–orbit shift and, unless the value is vertical, zero-point energy. A member may never have been made. Each ion has the lowest form that any start reached. Other isomers weren't searched for, and may lie lower. Thresholds of attachment aren't checked against measurements."], "members": [{"member": "e⁻ + TiF2(NMe2)2 → TiF2(NMe2)⁻ + NMe2 (X = F)", "note": "The methods disagree on the spin of TiF2(NMe2)⁻: in CCSD(T) the singlet, at the neutral's structure, is 0.12 eV below the relaxed triplet that is given, in electronic energy. The singlet of TiF2(NMe2)⁻ lies too close to its triplet to be sure of its spin.", "ωB97M-V": 2.5, "PBE0-D3(BJ)": 2.53, "r²SCAN-D4": 2.83, "B2GP-PLYP-D3(BJ)": 2.9}, {"member": "e⁻ + TiCl2(NMe2)2 → TiCl2(NMe2)⁻ + NMe2 (X = Cl)", "ωB97M-V": 1.72, "PBE0-D3(BJ)": 1.88, "r²SCAN-D4": 2.21, "B2GP-PLYP-D3(BJ)": 2.37}, {"member": "e⁻ + Ti(NH2)2(NMe2)2 → Ti(NH2)2(NMe2)⁻ + NMe2 (X = NH2, amido)", "note": "The methods disagree on the spin of Ti(NH2)2(NMe2)⁻: the triplet is lower in PBE0-D3(BJ) and B2GP-PLYP-D3(BJ), by up to 0.10 eV. The relaxed Ti(NH2)2(NMe2)⁻ is taken as the singlet in every method. In ωB97M-V, Ti(NH2)2(NMe2)⁻ is a mixture of spins (⟨S²⟩ is 0.36, against 0.00 for a pure singlet), and no energy is corrected for that.", "ωB97M-V": 3.17, "PBE0-D3(BJ)": 3.27, "r²SCAN-D4": 3.31, "B2GP-PLYP-D3(BJ)": 3.64}, {"member": "e⁻ + Ti(NMe2)2(OH)2 → Ti(NMe2)(OH)2⁻ + NMe2 (X = OH, hydroxo)", "note": "The methods disagree on the spin of Ti(NMe2)(OH)2⁻: the triplet is lower in PBE0-D3(BJ), by up to 0.04 eV. The relaxed Ti(NMe2)(OH)2⁻ is taken as the singlet in every method.", "ωB97M-V": 2.87, "PBE0-D3(BJ)": 3.01, "r²SCAN-D4": 3.06, "B2GP-PLYP-D3(BJ)": 3.18}], "agreement": {"margin": 0.05, "all methods": {"on_each_member's_sign": {"agree": 4, "disagree": 0}, "on_each_pair's_order": {"agree": 6, "disagree": 0}}, "PBE0-D3(BJ) against ωB97M-V": {"on_each_member's_sign": {"agree": 4, "disagree": 0}, "on_each_pair's_order": {"agree": 6, "disagree": 0}, "mean_difference": 0.107, "mean_absolute_difference_as_percent_of_the_mean_size": 4.2, "mean_absolute_difference_in_changes_between_members_as_percent_of_their_mean_size": 9.1}, "r²SCAN-D4 against ωB97M-V": {"on_each_member's_sign": {"agree": 4, "disagree": 0}, "on_each_pair's_order": {"agree": 6, "disagree": 0}, "mean_difference": 0.288, "mean_absolute_difference_as_percent_of_the_mean_size": 11.2, "mean_absolute_difference_in_changes_between_members_as_percent_of_their_mean_size": 25.2}, "B2GP-PLYP-D3(BJ) against ωB97M-V": {"on_each_member's_sign": {"agree": 4, "disagree": 0}, "on_each_pair's_order": {"agree": 6, "disagree": 0}, "mean_difference": 0.458, "mean_absolute_difference_as_percent_of_the_mean_size": 17.8, "mean_absolute_difference_in_changes_between_members_as_percent_of_their_mean_size": 23.1}}}]}